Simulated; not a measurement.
{"formula": "Na2Sr3NpS6", "space_group": "C2/m", "property": "refractive index and optical absorption", "method": {"name": "r²SCAN+rVV10 by independent particles, moved to HSE06's gap, without excitons, local fields, phonons or spin–orbit coupling", "program": "dft", "known_error": "We have no test on magnets, and in our tests on 54 other crystals with direct gaps over 1.2 eV, it missed the refractive index measured below the gap by 3% on average."}, "notes": ["In a magnet one shift for all transitions is crude, and those within an ion's own shell, which colour many such crystals, are missing. With Np, spin–orbit coupling could lower the edge by anything from almost nothing to about 1.2 eV, and no value from this spectrum is corrected for that. If p, d or f levels of Np form a band edge, spin–orbit coupling mixes them, which can brighten a weak or forbidden transition, though not one that parity forbids, and can shrink the spread between polarisations. r²SCAN+rVV10 misplaces the f levels of Np, so the transitions from or to them are unreliable.", "Spin–orbit coupling, which is left out, splits a partly filled f shell, and may change the gap and this spectrum markedly.", "The onsets share the error of HSE06's gap. We have no test on such magnets, and in our tests on four magnetic dioxides of actinides HSE06 missed the measured gap by 0.3 eV on average.", "The remaining notes are on the crystal's structure and ground state.", "A partly filled 5f shell has several states in r²SCAN, and a calculation can end in one that is up to 0.1 eV per atom above the lowest, with another gap and another ranking of the magnetic orders.", "The ground state's moments on neptunium are the spins alone, without the orbital moments that spin–orbit coupling brings. The real moments on neptunium, and their order, may be quite different, or they may vanish.", "r²SCAN puts the filled 5f levels of neptunium too high and the empty ones too low, so the real gap may be much wider than r²SCAN's.", "With spin–orbit coupling a gap in r²SCAN+rVV10 is usually too narrow, so it needn't be nearer the real one than the gap without.", "r²SCAN+rVV10 can choose the wrong magnetic order, or give one to a crystal that really has none."], "caution": "Some of these results are doubtful; see the notes after them.", "values": {"refractive_index_at_long_wavelengths": 2.12, "electronic_permittivity": 4.51, "refractive_index_at_589_nm": 2.21, "refractive_index_at_589_nm_by_polarisation": {"at 4° from b": 2.19, "nearly perpendicular to the bc plane": 2.2, "at 8° from c": 2.24}, "birefringence_at_long_wavelengths": 0.039, "birefringence_at_589_nm": 0.052, "abbe_number": 16, "onset_of_direct_absorption_at_1_per_μm_eV": 3.03, "onset_above_band_gap_eV": 0.14, "onset_of_direct_absorption_at_10_per_μm_eV": 3.59, "direct_absorption_at_589_nm_per_μm": 0, "efficiency_of_an_ideal_solar_cell_0.5_μm_thick_by_direct_absorption_percent": 3.1}, "structure": {"cell": {"a": 7.186, "b": 12.427, "c": 7.082, "beta": 109.62}, "sites": [["Na", "4g", 0, 0.1649, 0], ["Sr", "2c", 0, 0, 0.5], ["Sr", "4h", 0, 0.3273, 0.5], ["Np", "2b", 0, 0.5, 0], ["S", "4i", 0.2683, 0, 0.2356], ["S", "8j", 0.2354, 0.3431, 0.2351]], "relaxed_in": "r²SCAN+rVV10", "starting_structure": "a calculated one from the Alexandria database"}, "ground_state": {"method": "r²SCAN+rVV10", "program": "dft", "energy_above_hull_meV_per_atom": 28, "magnetic_order": "antiferromagnetic"}, "notes_on_the_results": {"notes": ["Every transition is moved up by 1.35 eV, which makes the least direct gap 2.91 eV, as in HSE06. That is also its band gap, to within 0.02 eV.", "The transition across r²SCAN+rVV10's least direct gap is forbidden or nearly so: its Kane energy 2|p|²/m is under 0.01 eV. The first transition at that point whose mean Kane energy is 1 eV or more lies 2.79 eV higher.", "Some polarisation reaches 1 per μm at 2.99 eV, but from 3.33 to 3.49 eV none does, and only at 3.53 eV do they all. The first polarisation lies at 31° from c and the last nearly perpendicular to the ac plane, 62° apart. In between, the strongest absorption falls back to 0.11 per μm, at 3.41 eV.", "Up to 10 eV, the mean ε₂, smoothed by 0.1 eV, has peaks of 1.8 at 3.7 eV, 4.2 at 5.9 eV and 6.0 at 8.6 eV.", "Sunlight (AM1.5G) offers 2.5 mA/cm² above the band gap of 2.89 eV, of which a film 500 nm thick on a mirror, with no reflection at its front, absorbs 1.3. With only the radiative loss of a perfect absorber with that gap, a film's efficiency would be 3.1%.", "A weaker band lies below the main absorption, and the onset at 1 per μm may be either's."]}, "run_times": {"this_property": ["HSE06 single point with band energies, 2 runs (24 atoms, 18 k-points, bands at 9 k-points, spin-polarised): 10 to 11 min each on 32 vCPUs (Intel Xeon).", "PBEsol+U single point, 2 runs (24 atoms, 4 k-points, spin-polarised): 24 s to 3.8 min each on 4 vCPUs (Intel Xeon).", "PBEsol+U search for the lowest filling of the orbitals (24 atoms, 4 k-points, spin-polarised, light settings): 5.4 min on 4 vCPUs (Intel Xeon).", "r²SCAN+rVV10 single point with independent-particle optics, 2 runs (24 atoms, 80 k-points, spin-polarised): 4.3 min (1 k-point for the optics, 96 empty bands) and 65 min (163 empty bands, k·p interpolation between the k-points) on 16 vCPUs (Intel Xeon).", "Together these used 30 vCPU-hours."]}}